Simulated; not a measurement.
{"formula": "In7Ga3", "space_group": "P-1", "property": "surface energy and work function", "of": {"face": "(0 1 -1)", "termination": "half a plane of Ga, with In at 0.41 Å beneath it as cut"}, "method": {"name": "r²SCAN on a slab", "program": "dft", "known_error": "In our r²SCAN tests, work functions were 0.2 eV too low on average and up to 0.7 (37 faces of 16 crystals), and five elements' mean surface energies within 21% of measurement; compounds' are untested."}, "notes": ["The surface stress is rough: in our test on one face of a metal, it went from 0.8 to 1.9 N/m with the mesh and the thickness.", "The cut leaves half of one plane on each side, and a face that ends in a whole plane can have very different values.", "The cut breaks 16.6 In–Ga (2.80 to 3.16 Å) and 11.1 In–In (2.98 to 3.24 Å) bonds per nm², for the two new faces together.", "The slab is bare and stoichiometric. A learned potential (PET-OMat) chose its cut and starting positions, from which r²SCAN relaxed it, with its middle held. A reconstruction may have been missed, and no other thickness was tried."], "caution": "Some of these results are doubtful; see the notes after them.", "structure": {"cell": {"a": 4.536, "b": 8.454, "c": 7.466, "alpha": 120.41, "beta": 91.09, "gamma": 86.28}, "sites": [["In", "1a", 0, 0, 0], ["In", "2i", 0.1575, 0.6049, 0.4187], ["In", "2i", 0.2267, 0.0983, 0.6586], ["In", "2i", 0.4402, 0.6888, 0.944], ["Ga", "1c", 0, 0.5, 0], ["Ga", "2i", 0.372, 0.1964, 0.3408]], "relaxed_in": "r²SCAN", "starting_structure": "a calculated one from the Alexandria database", "slab": {"atoms": 40, "thickness_A": 13.7, "surface_cell": {"a": 7.96, "b": 9.07, "gamma": 87.1}}}, "values": {"surface_energy_J_per_m2": 0.48, "work_function_eV": 4.01, "tensile_surface_stress_averaged_over_directions_N_per_m": 0.1, "outer_atoms_move_out_from_slab_middle_A": {"Ga": -1.85}}, "ground_state": {"method": "r²SCAN", "program": "dft", "energy_above_hull_meV_per_atom": 51, "magnetic_order": "none"}, "notes_on_the_results": {"notes": ["Relaxing forms new In–Ga bonds of 2.89 Å in place of severed ones.", "It moves Ga atoms by up to 1.9 Å, so the values are of a face that has rearranged, and may no longer end as it was cut.", "Another cut of this face gives 0.5 J/m², as the mean of its two sides.", "The remaining notes are on the crystal's structure and ground state.", "The crystal's relaxation moved far from the starting structure."]}, "run_times": {"this_property": ["The learned potential PET-OMat, first guess at the structure, which DFT may not use (10 atoms): 6 s on 4 vCPUs (AMD EPYC).", "The learned potential PET-OMat, screening and relaxations of candidate slabs, 3 runs (at most 112 atoms): from 1.9 min (1 face) to 12 min (16 faces) on 16 vCPUs (AMD EPYC), summing to 15 min.", "r²SCAN relaxation in a fixed cell, 5 runs (cell with vacuum): from 44 s (20 atoms, 40 k-points, 9 steps) to 2.3 min (40 atoms, 24 k-points, 10 steps) on 16 vCPUs, summing to 6.0 min.", "r²SCAN single point, 10 runs: from 19 s (10 atoms, 864 k-points) to 1.7 min (40 atoms, 48 k-points, cell with vacuum) on 16 vCPUs, summing to 6.8 min.", "Together these used 7.5 vCPU-hours.", "These runs were for 5 cuts of its faces together."]}}